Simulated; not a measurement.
{"formula": "Lu2Ti2O7", "space_group": "Fd-3m", "property": "spin–orbit splittings at the band edges", "method": {"name": "r²SCAN with spin–orbit coupling", "program": "dft", "known_error": "In our tests on 11 semiconductors with no atom heavier than tellurium, r²SCAN's split-off energies were typically 5% under the measured ones (in Carrier and Wei, arXiv:cond-mat/0403409), while its gaps are usually too narrow, and its spin splittings have had only one test against measurement (Sakano et al., arXiv:1205.3005)."}, "notes": ["The bands, and so the gap, were made self-consistent with spin–orbit coupling, with no atom moved.", "The crystal has an inversion, which with time reversal keeps every level twofold, so no band's spins are split.", "r²SCAN puts lutetium's filled 4f level too high, so it may form the valence top here or mix into it, where a real crystal's doesn't.", "The remaining notes are on the crystal's structure and ground state.", "A real form can lie above another if it is made at high pressure or temperature. DFT can also misrank two forms, as r²SCAN puts rutile above anatase, and hcp Co above bcc.", "In a wide-gap oxide of Ti, V, Nb, Ta, Mo or W, the gap in r²SCAN is typically 0 to 15% below the measured edge of absorption, by our tests."], "structure": {"origin_choice": 2, "cell": {"a": 9.999}, "sites": [["Lu", "16c", 0, 0, 0], ["Ti", "16d", 0.5, 0.5, 0.5], ["O", "8a", 0.125, 0.125, 0.125], ["O", "48f", 0.4179, 0.125, 0.125]], "relaxed_in": "r²SCAN", "starting_structure": "a calculated one from the Materials Project"}, "values": {"r²SCAN_gap_without_the_coupling_eV": 3.07, "r²SCAN_gap_with_the_coupling_eV": 3.06, "valence_top_at": "X", "conduction_bottom_at": "Γ", "valence_spin_splitting_meV": 0, "valence_spin_splitting_coefficient_α_eV_Å": 0, "conduction_spin_splitting_meV": 0, "conduction_spin_splitting_coefficient_α_eV_Å": 0}, "ground_state": {"method": "r²SCAN", "program": "dft", "energy_above_hull_meV_per_atom": 19, "magnetic_order": "none"}, "notes_on_the_results": {"notes": ["Without the coupling, neither edge is a threefold level that lies clear of the other bands, so no split-off energy is given.", "The remaining notes are on the crystal's structure and ground state.", "The crystal lies 19 meV per atom above another structure of this formula, one built by analogy with a form of Tb₂Ti₂O₇, in space group P2_1."]}, "run_times": {"this_property": ["r²SCAN+SOC single point with band energies (22 atoms, 4×4×4 k-mesh, with a search for the band edges): 1.9 min on 16 vCPUs (AMD EPYC)."]}}